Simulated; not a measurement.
{"formula": "Ge3F8", "space_group": "P2_1/c", "property": "Seebeck coefficient against doping and temperature", "of": {"carriers": "electrons"}, "method": {"name": "Boltzmann equation at a constant relaxation time, on HSE06's bands with spin–orbit coupling, as our own script fitted them to its levels and r²SCAN's", "program": "The DFT code and BoltzTraP2 26.3.1", "known_error": "In our only tests with gaps over 1 eV in r²SCAN, on three oxides and TiCoSb, whose gaps reach 2.2 eV, it fell short of all 14 measured coefficients, typically by a third. Our checks add no k-points between the lines that a note describes, so a value can occasionally be off by several times what they show, above all where many bands cross near an edge, as in a supercell."}, "notes": ["Each mass is that of one parabolic band with as many electrons and the same conductivity or Seebeck coefficient.", "The values without an axis are for grains of all orientations side by side. In so low a symmetry the axes are the conductivity's principal ones, which are found anew at each doping and temperature.", "While one sign of carrier conducts, the coefficient depends on how the relaxation time changes with energy, and not on its length. The second set of values has scattering in proportion to the density of states, which in doped crystals missed measurements by more, nearly always falling short, and sometimes had the wrong sign.", "The highest power factor is sought among the dopings of 10¹⁷ to 10²¹ per cm³ that give the coefficient the carriers' own sign, and leave the Fermi level within 0.5 eV of the gap.", "Doping only moves the Fermi level in the static crystal's bands, which is crude at 10²¹ per cm³. Phonon drag and polarons are left out, and whether the crystal can be so doped or so heated isn't calculated.", "The remaining notes are on the crystal's structure and ground state.", "The gap of a halide in r²SCAN+rVV10 is typically 25 to 35% too narrow, by our tests."], "values": {"net_doping_per_cm3": [1e+18, 1e+19, 1e+20, 1e+21], "seebeck_coefficient_microvolt_per_K": {"300 K": [-601, -404, -217, -70], "600 K": [-691, -493, -297, -114], "900 K": [-730, -532, -334, -140]}, "seebeck_coefficient_with_scattering_by_density_of_states_microvolt_per_K": {"300 K": [-526, -331, -155, -51], "600 K": [-637, -440, -248, -91], "900 K": [-692, -493, -298, -117]}, "seebeck_coefficient_by_axis_microvolt_per_K": {"best conducting": {"300 K": [-604, -407, -220, -75], "600 K": [-696, -498, -302, -118], "900 K": [-734, -535, -337, -141]}, "second": {"300 K": [-593, -396, -209, -62], "600 K": [-681, -483, -287, -107], "900 K": [-723, -525, -328, -137]}, "third": {"300 K": [-606, -409, -221, -64], "600 K": [-689, -491, -295, -110], "900 K": [-729, -530, -332, -140]}}, "conductivity_over_relaxation_time_1e18_per_ohm_m_s": {"300 K": [0.03, 0.3, 2.9, 25], "600 K": [0.027, 0.27, 2.6, 24], "900 K": [0.024, 0.24, 2.4, 21]}, "conductivity_over_relaxation_time_by_axis_1e18_per_ohm_m_s": {"best conducting": {"300 K": [0.05, 0.5, 4.9, 45], "600 K": [0.046, 0.46, 4.6, 43], "900 K": [0.043, 0.42, 4.2, 39]}, "second": {"300 K": [0.027, 0.27, 2.6, 20], "600 K": [0.023, 0.23, 2.2, 19], "900 K": [0.02, 0.19, 1.9, 17]}, "third": {"300 K": [0.012, 0.12, 1.2, 10], "600 K": [0.011, 0.11, 1.1, 9.5], "900 K": [0.0098, 0.098, 0.96, 8.6]}}, "fermi_level_above_the_conduction_band_bottom_eV": {"300 K": [-0.11, -0.05, 0.02, 0.14], "600 K": [-0.29, -0.17, -0.04, 0.13], "900 K": [-0.48, -0.3, -0.12, 0.1]}, "conductivity_mass_in_electron_masses": {"300 K": [0.94, 0.95, 0.97, 1.1], "600 K": [1.1, 1.1, 1.1, 1.2], "900 K": [1.2, 1.2, 1.2, 1.3]}, "seebeck_mass_in_electron_masses": {"300 K": [2.3, 2.3, 2.4, 2.4], "600 K": [2.3, 2.3, 2.3, 2.1], "900 K": [2.1, 2.1, 2.1, 1.8]}, "highest_power_factor_over_relaxation_time_1e10_W_per_m_K2_s": {"300 K": 16, "600 K": 35, "900 K": 45}, "doping_at_that_power_factor_per_cm3": {"300 K": 3e+20, "600 K": 5e+20, "900 K": 6e+20}, "seebeck_coefficient_at_that_power_factor_microvolt_per_K": {"300 K": -136, "600 K": -166, "900 K": -178}, "gap_of_these_bands_eV": 5.87}, "structure": {"cell": {"a": 4.86, "b": 5.038, "c": 12.606, "beta": 111.89}, "sites": [["Ge", "2a", 0, 0, 0], ["Ge", "4e", 0.3748, 0.0926, 0.3317], ["F", "4e", 0.0159, 0.5602, 0.3623], ["F", "4e", 0.219, 0.6952, 0.0584], ["F", "4e", 0.3317, 0.1867, 0.0375], ["F", "4e", 0.4127, 0.0799, 0.752]], "relaxed_in": "r²SCAN+rVV10", "starting_structure": "a calculated one from the Materials Project"}, "ground_state": {"method": "r²SCAN+rVV10", "program": "dft", "energy_above_hull_meV_per_atom": 0, "magnetic_order": "none"}, "notes_on_the_results": {"notes": ["The bands are r²SCAN's, corrected by a fit to HSE06's own levels at 38 k-points. Near the edges the fit misses a point that is left out of it by about 1 meV, on average.", "The bands have a gap of 5.87 eV, against a gap of 5.05 eV in r²SCAN with spin–orbit coupling.", "Within 0.3 eV of their bottom, the conduction bands have minima at a point near k = (0.35, 0, −0.6) (2 valleys) and at a point near k = (0, 0.29, 0) (2 valleys, 0.03 eV higher). Here k is in the reciprocal axes of the conventional cell. Valleys with a barrier of under 15 meV between them count as one. Where two bands cross, the interpolation can make the crossing look like a valley.", "The sums count the calculated bands' states within 1.2 eV of the band edges, with BoltzTraP2's limit on the Fermi function's argument (fd._FD_XMAX) set to 60. For the second set, our script finds the mean squared velocity at each energy in bins of 0.005 meV, on up to eight randomly shifted k-meshes.", "BoltzTraP2 interpolated the bands from 1,711 k-points that symmetry leaves distinct, and misses further points near the edges by about 1 meV. The crystal's lattice planes lie up to 11.7 Å apart, so each k-point near a band edge was put on a line of 16 across the zone, at right angles to those planes. As a check, the sums were repeated with lines of half as many, and with a Fourier series that is smoother from one line to the next, each time with other random shifts. That changes the given tables of Seebeck coefficients and conductivities by 1% or less, with a coefficient's size taken as at least 86 μV/K and at most 500."]}, "run_times": {"this_property": ["r²SCAN single point (22 atoms, 32 k-points): 11 s on 4 vCPUs (AMD EPYC).", "r²SCAN single point (22 atoms, 128 k-points): 10 s on 16 vCPUs (AMD EPYC).", "r²SCAN single point with band energies, 3 runs (22 atoms, 32 k-points): from 8 s (bands at 27 k-points) to 13 s (bands at 91 k-points) on 16 vCPUs (AMD EPYC), summing to 31 s.", "r²SCAN+SOC single point with band energies, 27 runs (22 atoms, 32 k-points): from 14 s (bands at 8 k-points) to 3.2 min (bands at 74 k-points) on 16 vCPUs, summing to 37 min.", "Gaussian-process model of a hybrid's correction to the bands, 3 runs: 1 to 2 s each on 4 vCPUs (AMD EPYC), summing to 4 s.", "HSE06+SOC single point with band energies, 4 runs (22 atoms, 18 k-points, light settings): from 1.7 min to 2.0 min (both of those: bands at 6 k-points) on 32 vCPUs (AMD EPYC), summing to 7.5 min.", "BoltzTraP2, band interpolation and Boltzmann transport, 3 runs (22 atoms, 9 bands): from 24 s (860 irreducible k-points) to 65 s (1,711 irreducible k-points) on 4 vCPUs (AMD EPYC), summing to 2.4 min.", "BoltzTraP2, band interpolation and search for valleys (22 atoms, 9 bands, 384 irreducible k-points): 5 s on 4 vCPUs (AMD EPYC).", "Together these used 14 vCPU-hours."]}}